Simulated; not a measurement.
{"material": "I4/mmm WSi₂(110) on Cmcm HfGe₂(010)", "family": "joints between two conductors", "design": {"substrate": "HfGe2", "film": "WSi2", "fit": 1}, "method": "One abrupt interface between two stoichiometric slabs in vacuum, at 0 K, with the film strained to the substrate. Indices are on the axes of each space group's standard setting. Each crystal was relaxed beforehand in r²SCAN+rVV10 in VASP. The learned potential PET-MAD ranked its faces and endings, and with D3 chose the arrangement, and but for magnetic metals and some other magnets set the film's thinning and inner displacements and each slab's far face, which DFT holds as they are. r²SCAN+rVV10 in our DFT code (PAW, 480 eV, dipole correction) relaxed up to 6 Å on each side of the interface, and the same atoms of each slab alone, for up to three pairs of endings. The values are those of the pair with the highest work of separation less the cost of its two cuts, which is the potential's less what the bare slabs gain in DFT.", "check_against_measurements": {"summary": "The works were compared with published values for 30 pairs. The 6 pairs of solid elements, whose values rest on estimated surface energies, were 0.27 J/m² off (root mean square), but the 24 of a metal on a carbide, nitride or boride, mostly measured as liquid drops and then raised by 28% (the median by which the solid metals' calculated surface energies exceed their liquids' measured surface tensions), were 1.3 J/m² too high on average, and their differences hardly beat predicting none (1.15 against 1.26 J/m²). The work functions of 41 faces, nearly all of elements, were 0.31 eV off, and 0.11 eV too low on average. Works between other compounds, and the distance, are unchecked. About a fifth of the library was added after this comparison: most of its magnets, ordered alloys and semimetals, every crystal of over 24 atoms, and those with Pr, Nd or a noble gas.", "properties": {"work of separation": {"bar": "missed, with an error in a change of 1.18 J/m², against a bar of 0.45 and 1.44 for predicting no change", "least_change_taken_as_resolved": "1.45 J/m²"}, "contact potential": {"bar": "missed, with an error in a change of 0.41 eV, against a bar of 0.30 and 0.82 for predicting no change", "least_change_taken_as_resolved": "0.45 eV"}}}, "warnings": ["Nothing tests how far the two crystals would react in time, or whether this interface could be grown. Other faces, endings or oxygen contents can give very different values."], "substrate": {"formula": "HfGe2", "space_group": "Cmcm", "lattice_lengths_A": [3.78, 14.938, 3.733], "face": "(010)", "cells_in_the_ending": 1, "outer_planes_before_relaxing": "Hf, Ge at 0.7 Å, Ge at 2.5 Å", "on_the_relaxed_bare_face": "each element's outermost atom lies at a depth of 0.0 Å for Ge and 0.2 Å for Hf", "bare_work_function_eV": 3.83}, "film": {"formula": "WSi2", "space_group": "I4/mmm", "lattice_lengths_A": [3.204, 3.204, 7.795], "face": "(110)", "cells_in_the_ending": 1, "outer_planes_before_relaxing": "WSi₂, WSi₂ at 2.3 Å", "on_the_relaxed_bare_face": "each element's outermost atom lies at a depth of 0.0 Å for Si and 0.1 Å for W", "note": "The lattice lengths are the unstrained crystal's, and the bare levels the strained film's.", "bare_work_function_eV": 4.29}, "fit": "5 cells of WSi₂(110) on 6 of HfGe₂(010), with [001] along [100], in 84.7 Å² and 162 atoms; the film is strained by −1.1% and −3.0% in the plane and +0.8% along its normal", "values": {"work_of_separation_J_per_m2": 3.38, "shortest_distance_across_A": 2.6, "contact_potential_eV": 0.46}, "standard_errors": {}, "definitions": {"work_of_separation_J_per_m2": "The energy to part the interface into two relaxed slabs, with the film still strained.", "shortest_distance_across_A": "The shortest distance between an atom of the substrate and one of the film.", "contact_potential_eV": "The film's work function less the substrate's, on the bare faces that join."}, "search": ["the learned potential PET-MAD, with D3's dispersion, relaxed 32 placings of 2 pairs of endings, and has a work of separation of 3.17 J/m² for this one", "HfGe₂ ends, before relaxing and in one cell of its face, in Hf, Ge at 0.7 Å, Ge at 2.5 Å", "WSi₂ ends, before relaxing and in one cell of its face, in WSi₂, WSi₂ at 2.3 Å"], "other_endings": ["in the same DFT with HfGe₂ ending in Ge₂, Hf at 2.2 Å, Ge at 2.9 Å, which ranks 0.88 J/m² behind: contact potential −0.94 eV and work of separation 2.52 J/m², with a bare work function of 5.23 eV for HfGe₂ and Si–Ge nearest across (its joined cell's furthest atom, of Ge, moved 0.26 Å)"], "bonding": "shortest distance across 2.60 Å (Si–Ge, the film's atom first); contacts within 1.17 times their covalent radii and 0.7 Å of both atoms' shortest: Si–Ge 4.7 per nm² at 2.60 Å, Si–Hf 14.2 per nm² at 2.63–2.92 Å, W–Ge 5.9 per nm² at 2.72–2.89 Å, W–Hf 9.5 per nm² at 3.17–3.26 Å", "structure": {"cell_A": [[0.0, 7.559, 0.0], [-11.198, -3.78, 0.0], [0.0, 0.0, 40.32]], "symbols": "Ge Ge Hf Ge Ge Hf Ge Ge Hf Ge Ge Hf Ge Ge Hf Ge Ge Hf Ge Ge Hf Ge Ge Hf Ge Ge Hf Ge Ge Hf Ge Ge Hf Ge Ge Hf Ge Ge Hf Ge Ge Hf Ge Ge Hf Ge Ge Hf Ge Ge Hf Ge Ge Hf Ge Ge Hf Ge Ge Hf Ge Ge Hf Ge Ge Hf Ge Ge Hf Ge Ge Hf W Si Si W Si Si W Si Si W Si Si W Si Si W Si Si W Si Si W Si Si W Si Si W Si Si W Si Si W Si Si W Si Si W Si Si W Si Si W Si Si W Si Si W Si Si W Si Si W Si Si W Si Si W Si Si W Si Si W Si Si W Si Si W Si Si W Si Si W Si Si W Si Si W Si Si", "substrate_atoms": 72, "positions_from_the_learned_potential_A": [[-6.53, 1.9, 6.99], [-4.66, 3.79, 7.01], [-4.67, 1.89, 9.3], [-6.53, 3.78, 9.66], [-4.67, 0.0, 11.55], [-6.53, 1.89, 12.25], [-6.53, 3.78, 14.4], [-4.67, 1.89, 14.4], [-4.69, 3.72, 16.53], [-6.62, 1.89, 17.35], [-4.66, 1.89, 19.15], [-6.54, 0.0, 19.46], [-6.53, -1.88, 6.99], [-4.66, 0.01, 7.01], [-4.67, 5.67, 9.3], [-6.53, -0.0, 9.66], [-4.67, 3.78, 11.55], [-6.53, -1.89, 12.25], [-6.53, -0.0, 14.4], [-4.67, 5.67, 14.4], [-4.69, 0.06, 16.53], [-6.45, -1.89, 17.35], [-4.63, 5.67, 19.75], [-6.54, 3.78, 19.46], [-2.8, 1.9, 6.99], [-0.93, 3.79, 7.01], [-0.93, 1.89, 9.3], [-2.8, 3.78, 9.66], [-0.93, 0.0, 11.55], [-2.8, 1.89, 12.25], [-2.8, 3.78, 14.4], [-0.93, 1.89, 14.4], [-0.94, 3.82, 16.53], [-2.77, 1.89, 17.24], [-0.94, 1.89, 19.1], [-2.72, 0.01, 19.51], [-2.8, 5.68, 6.99], [-0.93, 0.01, 7.01], [-0.93, 5.67, 9.3], [-2.8, -0.0, 9.66], [-0.93, 3.78, 11.55], [-2.8, 5.67, 12.25], [-2.8, -0.0, 14.4], [-0.93, 5.67, 14.4], [-0.94, -0.05, 16.53], [-2.96, 5.67, 17.38], [-0.93, 5.67, 18.9], [-2.72, 3.77, 19.51], [-10.27, -1.88, 6.99], [-8.4, 0.01, 7.01], [-8.4, -1.89, 9.3], [-10.27, -0.0, 9.66], [-8.4, 3.78, 11.55], [-10.27, -1.89, 12.25], [-10.27, -0.0, 14.4], [-8.4, -1.89, 14.4], [-8.38, -0.06, 16.54], [-10.3, -1.89, 17.24], [-8.41, -1.89, 19.13], [-10.35, 3.8, 19.52], [-10.27, 1.9, 6.99], [-8.4, 3.79, 7.01], [-8.4, 1.89, 9.3], [-10.27, 3.78, 9.66], [-8.4, 0.0, 11.55], [-10.27, 1.89, 12.25], [-10.27, 3.78, 14.4], [-8.4, 1.89, 14.4], [-8.38, 3.84, 16.53], [-10.11, 1.89, 17.38], [-8.45, 1.89, 19.75], [-10.35, -0.01, 19.52], [-5.42, 5.66, 33.15], [-5.42, 0.66, 33.33], [-5.42, 3.11, 33.33], [-5.43, 1.89, 30.92], [-5.43, 4.4, 31.0], [-5.43, -0.63, 31.0], [-5.43, 5.66, 28.7], [-5.42, 0.63, 28.71], [-5.42, 3.14, 28.7], [-5.42, 1.89, 26.43], [-5.43, 4.41, 26.44], [-5.43, -0.64, 26.45], [-5.43, 5.67, 24.18], [-5.43, 0.63, 24.16], [-5.43, 3.14, 24.16], [-7.7, -1.89, 21.92], [-5.39, 4.4, 21.89], [-5.39, -0.63, 21.9], [-3.18, 1.88, 33.15], [-3.18, 4.44, 33.33], [-3.18, -0.67, 33.33], [-3.19, 5.67, 30.92], [-3.19, 0.62, 31.0], [-3.19, 3.15, 31.0], [-3.19, 1.88, 28.7], [-3.18, 4.41, 28.71], [-3.19, -0.64, 28.7], [-3.19, 5.67, 26.44], [-3.18, 0.63, 26.46], [-3.18, 3.14, 26.46], [-3.18, 1.89, 24.2], [-3.18, 4.41, 24.21], [-3.18, -0.64, 24.21], [-5.4, 1.89, 21.93], [-3.19, 0.61, 22.05], [-3.19, 3.16, 22.05], [-0.94, 5.66, 33.15], [-0.94, 0.66, 33.33], [-0.94, 3.11, 33.33], [-0.95, 1.89, 30.92], [-0.95, 4.4, 31.0], [-0.95, 6.93, 31.0], [-0.95, 5.66, 28.7], [-0.95, 0.63, 28.71], [-0.95, 3.14, 28.7], [-0.95, 1.89, 26.43], [-0.95, 4.41, 26.44], [-0.95, 6.92, 26.44], [-0.95, 5.67, 24.2], [-0.95, 0.62, 24.12], [-0.95, 3.15, 24.12], [-3.17, 5.67, 22.01], [-0.94, 4.44, 21.74], [-0.94, 6.9, 21.74], [-9.9, -1.89, 33.15], [-9.9, 0.66, 33.33], [-9.9, 3.11, 33.33], [-9.91, 1.89, 30.92], [-9.91, -3.16, 31.0], [-9.91, -0.63, 31.0], [-9.9, -1.89, 28.7], [-9.9, 0.63, 28.71], [-9.9, 3.14, 28.7], [-9.9, 1.88, 26.44], [-9.91, -3.15, 26.46], [-9.91, -0.64, 26.46], [-9.91, -1.89, 24.2], [-9.91, 0.63, 24.21], [-9.91, 3.14, 24.21], [-0.95, 1.89, 21.83], [-9.9, -3.17, 22.06], [-9.9, -0.62, 22.06], [-7.66, 1.88, 33.15], [-7.66, 4.44, 33.33], [-7.66, -0.67, 33.33], [-7.67, -1.89, 30.92], [-7.67, 0.62, 31.0], [-7.67, 3.15, 31.0], [-7.67, 1.88, 28.7], [-7.66, 4.41, 28.71], [-7.66, -0.64, 28.7], [-7.67, -1.89, 26.43], [-7.66, 0.63, 26.44], [-7.66, 3.14, 26.45], [-7.66, 1.89, 24.18], [-7.66, 4.41, 24.16], [-7.66, -0.64, 24.16], [-9.92, 1.89, 22.01], [-7.7, 0.62, 21.89], [-7.7, 3.15, 21.89]], "relaxed_positions_A": [[-6.53, 1.9, 6.99], [-4.66, 3.79, 7.01], [-4.67, 1.89, 9.3], [-6.53, 3.78, 9.66], [-4.67, 0.0, 11.55], [-6.53, 1.89, 12.25], [-6.53, 3.78, 14.4], [-4.67, 1.89, 14.4], [-4.69, 3.72, 16.55], [-6.61, 1.89, 17.36], [-4.66, 1.89, 19.09], [-6.54, -0.0, 19.5], [-6.53, -1.88, 6.99], [-4.66, 0.01, 7.01], [-4.67, 5.67, 9.3], [-6.53, -0.0, 9.66], [-4.67, 3.78, 11.55], [-6.53, -1.89, 12.25], [-6.53, 0.0, 14.4], [-4.67, 5.67, 14.4], [-4.69, 0.06, 16.55], [-6.46, -1.89, 17.36], [-4.62, 5.67, 19.76], [-6.54, 3.78, 19.51], [-2.8, 1.9, 6.99], [-0.93, 3.79, 7.01], [-0.93, 1.89, 9.3], [-2.8, 3.78, 9.66], [-0.93, 0.0, 11.55], [-2.8, 1.89, 12.25], [-2.8, 3.78, 14.4], [-0.93, 1.89, 14.4], [-0.94, 3.83, 16.56], [-2.78, 1.89, 17.19], [-0.94, 1.89, 19.08], [-2.72, 0.01, 19.57], [-2.8, 5.68, 6.99], [-0.93, 0.01, 7.01], [-0.93, 5.67, 9.3], [-2.8, -0.0, 9.66], [-0.93, 3.78, 11.55], [-2.8, 5.67, 12.25], [-2.8, 0.0, 14.4], [-0.93, 5.67, 14.4], [-0.93, -0.05, 16.56], [-2.92, 5.67, 17.38], [-0.93, 5.67, 18.96], [-2.72, 3.77, 19.56], [-10.27, -1.88, 6.99], [-8.4, 0.01, 7.01], [-8.4, -1.89, 9.3], [-10.27, -0.0, 9.66], [-8.4, 3.78, 11.55], [-10.27, -1.89, 12.25], [-10.27, 0.0, 14.4], [-8.4, -1.89, 14.4], [-8.38, -0.06, 16.55], [-10.29, -1.89, 17.19], [-8.4, -1.89, 19.09], [-10.35, 3.79, 19.57], [-10.27, 1.9, 6.99], [-8.4, 3.79, 7.01], [-8.4, 1.89, 9.3], [-10.27, 3.78, 9.66], [-8.4, 0.0, 11.55], [-10.27, 1.89, 12.25], [-10.27, 3.78, 14.4], [-8.4, 1.89, 14.4], [-8.38, 3.84, 16.55], [-10.14, 1.89, 17.38], [-8.45, 1.89, 19.76], [-10.35, -0.01, 19.57], [-5.42, 5.67, 33.24], [-5.42, 0.67, 33.43], [-5.42, 3.12, 33.42], [-5.42, 1.89, 31.02], [-5.42, 4.41, 31.1], [-5.42, -0.63, 31.1], [-5.42, 5.67, 28.8], [-5.42, 0.63, 28.8], [-5.42, 3.14, 28.8], [-5.42, 1.89, 26.5], [-5.42, 4.41, 26.52], [-5.42, -0.64, 26.52], [-5.43, 5.67, 24.22], [-5.42, 0.64, 24.2], [-5.42, 3.14, 24.2], [-7.69, -1.89, 21.89], [-5.36, 4.41, 21.92], [-5.36, -0.63, 21.91], [-3.18, 1.89, 33.24], [-3.18, 4.45, 33.43], [-3.18, -0.66, 33.42], [-3.18, 5.67, 31.02], [-3.18, 0.63, 31.1], [-3.18, 3.15, 31.1], [-3.18, 1.89, 28.8], [-3.18, 4.41, 28.8], [-3.18, -0.64, 28.8], [-3.19, 5.67, 26.52], [-3.18, 0.63, 26.54], [-3.18, 3.14, 26.54], [-3.18, 1.89, 24.25], [-3.17, 4.42, 24.26], [-3.17, -0.64, 24.26], [-5.39, 1.89, 21.89], [-3.18, 0.61, 22.09], [-3.18, 3.17, 22.09], [-0.94, 5.67, 33.24], [-0.94, 0.67, 33.43], [-0.94, 3.12, 33.42], [-0.94, 1.89, 31.02], [-0.94, 4.41, 31.1], [-0.94, 6.93, 31.1], [-0.94, 5.67, 28.8], [-0.94, 0.63, 28.8], [-0.94, 3.14, 28.8], [-0.94, 1.89, 26.5], [-0.94, 4.41, 26.52], [-0.94, 6.92, 26.52], [-0.94, 5.67, 24.28], [-0.94, 0.62, 24.18], [-0.94, 3.15, 24.18], [-3.16, 5.67, 22.06], [-0.94, 4.44, 21.78], [-0.94, 6.9, 21.78], [-9.9, -1.89, 33.24], [-9.9, 0.67, 33.43], [-9.9, 3.12, 33.42], [-9.9, 1.89, 31.02], [-9.9, -3.15, 31.1], [-9.9, -0.63, 31.1], [-9.9, -1.89, 28.8], [-9.9, 0.63, 28.8], [-9.9, 3.14, 28.8], [-9.89, 1.89, 26.52], [-9.9, -3.15, 26.54], [-9.9, -0.64, 26.54], [-9.9, -1.89, 24.25], [-9.91, 0.64, 24.26], [-9.91, 3.13, 24.26], [-0.94, 1.89, 21.87], [-9.9, -3.17, 22.09], [-9.9, -0.62, 22.09], [-7.66, 1.89, 33.24], [-7.66, 4.45, 33.43], [-7.66, -0.66, 33.42], [-7.66, -1.89, 31.02], [-7.66, 0.63, 31.1], [-7.66, 3.15, 31.1], [-7.66, 1.89, 28.8], [-7.66, 4.41, 28.8], [-7.66, -0.64, 28.8], [-7.66, -1.89, 26.5], [-7.65, 0.63, 26.52], [-7.65, 3.14, 26.52], [-7.65, 1.89, 24.22], [-7.65, 4.42, 24.2], [-7.65, -0.64, 24.2], [-9.92, 1.89, 22.06], [-7.71, 0.63, 21.91], [-7.72, 3.15, 21.92]], "largest_force_eV_per_A": 0.019}, "run_times": ["structure search with the learned potential PET-MAD and D3 (162 atoms): 169 s on 16 vCPUs (AMD EPYC).", "r²SCAN+rVV10 relaxation of a slab in our DFT code, 5 runs (72 to 162 atoms): 103 to 990 s each on 16 vCPUs (Intel Xeon).", "r²SCAN+rVV10 single point of a slab in our DFT code, 2 runs (162 atoms): 299 to 522 s each on 60 vCPUs (AMD EPYC, Intel Xeon).", "r²SCAN+rVV10 single point of a slab in our DFT code, 3 runs (72 to 90 atoms): 179 to 374 s each on 16 vCPUs (Intel Xeon)."]}